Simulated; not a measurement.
{"formula": "PbTe", "space_group": "Fm-3m", "property": "sound speeds, the Debye temperature, and rough estimates of the thermal conductivity", "method": {"name": "Christoffel's equation for sound, starting from the crystal as relaxed in AM05", "program": "VASP 6.6.1", "run_in": "AM05", "by_quantity": ["Debye temperature, longitudinal speed of sound, transverse speed of sound: AM05, from the elastic constants"], "in_general": "The elastic constants, from strained cells in the ground state's own method, give the speeds and the Debye temperature. Cahill's model gives the conductivity of a glass, and Slack's formula a rough one for the crystal, with no scattering calculated and the anharmonicity guessed from Poisson's ratio. In our test on 51 measured crystals, with r²SCAN's elastic constants, Slack's was typically off by a factor of 2.6, either way. The ground state's own program gives the stresses. Our own scripts fit the elastic constants to them, and apply the published formulas."}, "structure": {"cell": {"a": 6.467}, "sites": [["Pb", "4a", 0, 0, 0], ["Te", "4b", 0.5, 0.5, 0.5]], "relaxed_in": "AM05", "starting_structure": "a measured one from the Crystallography Open Database"}, "values": {"longitudinal_sound_speed_of_a_polycrystal_in_km/s": 3.06, "shear_sound_speed_of_a_polycrystal_in_km/s": 1.79, "Debye_mean_of_the_sound_speeds_in_km/s": 1.89, "highest_sound_speed_in_any_direction_in_km/s": 3.78, "lowest_sound_speed_in_any_direction_in_km/s": 1.34, "acoustic_impedance_of_a_polycrystal_in_MRayl": 25.2, "Debye_temperature_from_the_elastic_constants_in_K": 174, "least_lattice_thermal_conductivity_at_300_K_by_Cahill's_model_in_W/(m_K)": 0.35, "lattice_thermal_conductivity_at_300_K_by_Slack's_formula_in_W/(m_K)": 9.1}, "notes_on_the_results": {"notes": ["Sound, from the elastic constants by VASP's AM05: in a polycrystal 3.06 km/s lengthwise and 1.79 in shear, from a bulk modulus of 41.9 GPa, a shear modulus of 26.4 GPa and a density of 8.22 g/cm³. Its acoustic impedance is 25.2 MRayl.", "The three waves' speeds in km/s are 3.78, 1.34 and 1.34 along a. Over all directions they range from 1.34 to 3.78.", "Debye temperature: 174 K, from a mean speed of 1.89 km/s, which is over the single crystal's directions and weights the slowest waves most.", "Cahill's model gives 0.35 W/(m K) at 300 K for the conductivity that its lattice would have as a glass, which is roughly the least that it could have.", "Slack's formula gives 9.1 W/(m K) at 300 K, for 2 atoms in the primitive cell and a Grüneisen parameter of 1.45, which is only guessed from Poisson's ratio, 0.24. No scattering of phonons was calculated."]}, "run_times": {"this_calculation": ["The learned potential PET-OMat, finite-difference Hessian to precondition DFT's relaxation, 2 runs (2 atoms): 1 s each on 4 vCPUs (AMD EPYC).", "VASP, AM05 relaxation in a fixed cell for the elastic constants, 2 runs (2 atoms, 9×9×9 k-mesh, 1 step): 23 to 25 s each on 16 vCPUs.", "Together these used 13 vCPU-minutes."]}}